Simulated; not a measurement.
{"formula": "SnV3O9", "space_group": "Cc", "property": "magnetic ground state among collinear orders", "method": {"name": "r²SCAN+U (U = 1 eV on V)", "program": "dft", "known_error": "On oxides and halides with a U in our tests, it told rightly whether a magnet has a net moment or is an antiferromagnet in 158 of 184, missed measured ordered moments by 0.3 μB on average, and gave an order to 10 of 11 that really have none. Its competing phases and elements may have used one too. Put on one zero, their energies agreed within 0.13 meV per atom in nine of ten, but about one magnetic run in fifty ended in another state."}, "notes": ["The moments are spins alone, and a site's is that within a sphere whose radius is about 0.4 of its atom's shortest bond.", "A label such as V1 counts that element's sites, in the structure's order.", "The values with spin–orbit coupling rest on a further run, with no atom moved and the spins started along c. All the others leave it out.", "A U can give moments to a compound with one d electron that really has none, as it does the metal SrVO₃, and VO₂, whose ions really pair."], "caution": "Some of these results are doubtful; see the notes after them.", "values": {"magnetic_order": "ferromagnetic", "kind_of_order_is_decided_in_this_method": false, "net_moment_μB_per_formula_unit": 1.0, "magnetisation_T": 0.055, "site_moments_μB": {"V1": 0.56, "V2": 0.08, "V3": 0.16, "O1": -0.04, "O2": -0.03, "O5": -0.05}, "with_spin_orbit": {"sizes_of_spin_moments_μB": {"V": {"from": 0.08, "to": 0.56}}, "net_spin_moment_μB_per_formula_unit": 1.0}, "without_it_on_the_same_k_points": {"sizes_of_spin_moments_μB": {"V": {"from": 0.08, "to": 0.56}}, "net_spin_moment_μB_per_formula_unit": 1.0}, "list_of_orders": [{"order": "parallel spins", "energy_meV_per_magnetic_atom": 0}, {"order": "spins opposed in none of the V1–V1 pairs at 5.31 Å and half at 6.23 Å", "energy_meV_per_magnetic_atom": 0.7}, {"order": "spins opposed in none of the V1–V1 pairs at 5.31 Å and all at 6.23 Å", "energy_meV_per_magnetic_atom": 1.5}, {"order": "spins opposed in half of the V1–V1 pairs at 5.31 Å and none at 6.23 Å", "energy_meV_per_magnetic_atom": 1.5}, {"order": "spins opposed in all of the V1–V1 pairs at 5.31 Å and none at 6.23 Å", "energy_meV_per_magnetic_atom": 2.2}]}, "structure": {"cell": {"a": 14.309, "b": 7.105, "c": 10.277, "beta": 126.4}, "sites": [["Sn", "4a", 0, 0.2454, 0], ["V", "4a", 0.127, 0.4051, 0.8166], ["V", "4a", 0.2528, 0.0352, 0.7539], ["V", "4a", 0.3676, 0.3997, 0.6778], ["O", "4a", 0.0189, 0.3616, 0.8359], ["O", "4a", 0.0951, 0.4582, 0.1597], ["O", "4a", 0.1479, 0.0941, 0.0941], ["O", "4a", 0.1921, 0.1821, 0.8156], ["O", "4a", 0.25, 0.4954, 0.504], ["O", "4a", 0.3235, 0.1726, 0.6962], ["O", "4a", 0.35, 0.1086, 0.4078], ["O", "4a", 0.4051, 0.4693, 0.3385], ["O", "4a", 0.4786, 0.3739, 0.6631]], "relaxed_in": "r²SCAN+U (U = 1 eV on V)", "starting_structure": "a calculated one from the Alexandria database"}, "ground_state": {"method": "r²SCAN+U", "program": "dft", "energy_above_hull_meV_per_atom": 38}, "notes_on_the_results": {"notes": ["By their coarse meshes of k-points, the list's energies can be several meV off.", "The magnetic order is undecided, since the lowest states are too close to rank with confidence. One of them has opposed spins and no net moment, and the values are for another. The pairs that O bridges at over 140° are V–O–V at 3.52 Å (178°).", "This is the lowest state found from ten collinear starts. The list's distances and energies, per magnetic atom, are from rougher runs with fewer k-points, on the structure relaxed from parallel spins. With the full k-points, and relaxed only where that promised a gain, the best other state lies 0.7 meV per magnetic atom higher. In the rougher runs, an opposed order at +2.2 meV per magnetic atom has a gap in r²SCAN+U that is 0.22 eV wider than parallel spins'. The list leaves out further states, from +1.6 up. The atoms that count as magnetic here are 1/3 of the V.", "The electrons with a U may settle in several states, and this is the lowest that a search found in this cell."]}}